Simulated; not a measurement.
{"formula": "Sc8AsP3Te3", "space_group": "R-3m", "property": "electric field gradients and quadrupole couplings", "method": {"name": "r²SCAN", "program": "dft", "known_error": "In our tests on 74 crystals, 83 quadrupole couplings of various elements lay typically 10% from the measured ones, and within 25% four times in five, though small ones can be far off."}, "notes": ["The gradients are for atoms at rest. Vzz is the tensor's principal value of largest size. A coupling is the size of eQVzz/h, for the isotope's tabulated quadrupole moment Q (Stone, IAEA, INDC(NDS)-0833, 2021). A site's number counts its element's sites in the structure's order.", "Spin–orbit coupling is left out, which can move the gradients at and beside Te. In our tests it moved some heavy elements' by next to nothing, and Bi's in Bi₂Se₃ by over half."], "caution": "Some of these results are doubtful; see the notes after them.", "structure": {"cell": {"a": 7.743, "c": 19.757}, "sites": [["Sc", "6c", 0, 0, 0.2656], ["Sc", "18h", 0.1621, 0.8379, 0.5953], ["As", "3a", 0, 0, 0], ["P", "9e", 0.5, 0, 0], ["Te", "9d", 0.5, 0, 0.5]], "relaxed_in": "r²SCAN", "starting_structure": "a calculated one from the Alexandria database"}, "values": {"sites": {"Sc1": {"Vzz_1e21_V_per_m2": 0.21, "asymmetry": 0.0, "isotope": "45Sc", "quadrupole_coupling_size_MHz": 1.13, "highest_NQR_line_MHz": 0.241}, "Sc2": {"Vzz_1e21_V_per_m2": 1.35, "asymmetry": 0.1, "isotope": "45Sc", "quadrupole_coupling_size_MHz": 7.17, "highest_NQR_line_MHz": 1.53}, "As": {"Vzz_1e21_V_per_m2": 0.44, "asymmetry": 0.0, "Vzz_axis": "along c", "isotope": "75As", "quadrupole_coupling_size_MHz": 3.32, "highest_NQR_line_MHz": 1.66}, "P": {"Vzz_1e21_V_per_m2": 0.5, "asymmetry": 0.33}, "Te": {"Vzz_1e21_V_per_m2": -4.88, "asymmetry": 0.21}}}, "ground_state": {"method": "r²SCAN", "program": "dft", "energy_above_hull_meV_per_atom": 82, "magnetic_order": "none"}, "notes_on_the_results": {"notes": ["By Löwdin's projections, As's p orbital along the axis of Vzz holds 1.40 electrons, and the two across it 1.39 each on average. These counts move charge from anions to cations, so they compare only between sites with like neighbours, and to about 0.03 electron. In our tests an imbalance of under 0.2 electron followed the gradient poorly.", "At Sc1, Sc2, P and Te, a coarser mesh of k-points may change the gradient by up to a quarter, or by 0.04 × 10²¹ V/m² where it is small."]}, "run_times": {"this_property": ["r²SCAN single point with electric field gradients, 2 runs (15 atoms): 8 s (320 k-points) and 12 s (700 k-points) on 16 vCPUs (AMD EPYC).", "r²SCAN single point (15 atoms, 320 k-points): 18 s on 16 vCPUs (AMD EPYC).", "Together these used 10 vCPU-minutes."]}}